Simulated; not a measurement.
{"step": "CH3CHCH2* → CH2CHCH2* + H*", "covered_by": "AlCl*, 6 in the cell, or 6.6 a nm²", "face": "CoAl(110)", "about": "Part of a network of reactions for the thermal atomic layer deposition of CoAl on itself. The slab was cut from the crystal at rev-vdW-DF2's lattice (a = 2.839 Å), and is 6.2 Å thick, with its lowest 50% of atoms held and Al and Co outermost. It's the face that NiAl and RhAl have lowest in rev-vdW-DF2, and its surface energy is 5% above that of CoAl's own lowest, (210), at the middle of the film's range of chemical potentials. In rev-vdW-DF2's tests of this slab with Cl, CO and an adatom, a finer k-mesh than the energies' moved an energy of adsorption by up to 0.02 eV (0.8%), a wider cell (where the site was the same) by 0.006 eV (0.3%), and more held layers by 0.04 eV (1.9%), where the percentages are of those energies' mean size. The clean slab has no moment in rev-vdW-DF2, but r²SCAN+rVV10 has a magnetic state that is 41 meV an atom lower, which isn't used.", "method": "Plane-wave PAW DFT in our DFT code. rev-vdW-DF2 made the structures and vibrations, from starts that learned potentials proposed, and r²SCAN+rVV10, optB88-vdW and RPBE are single points on those structures. optB88-vdW is close kin to rev-vdW-DF2, so their agreement shows little. RPBE has no dispersion, so it binds large fragments too weakly, to the slab and to each other. A star marks what is adsorbed. Energies are electronic, with no zero-point energy unless they say so. PET-MAD ran with D3 dispersion. The slab is Al32Co32, with its lowest 32 atoms held, in a cell of 0.91 nm² by 25 Å, with a dipole correction. Its k-mesh is 2×2 shifted for structures and 3×3 shifted for energies, which are extrapolated from a Gaussian smearing of 0.2 eV. Each energy had a search for lower electronic states. rev-vdW-DF2's also tested for a magnet, and the other methods have spin only where it found one. In a bond or a structure the slab's atoms are marked (s) and the layer's (l), and z is from the slab's highest atom under the layer alone. Atoms count as bonded within 1.22 times the sum of their covalent radii plus 0.1 Å, and hollows of different stacking aren't told apart. Wavenumbers are with the slab held still, so by the reduced mass the stretch of a bond to one of its atoms is too low, by up to about half where that atom is much the lighter. The layer is held still too, so the stretch of a heavy atom's bond to one of its light atoms can be several times too low. The layer's copies are spectators, and whatever the equation names is added to them. Every structure has that same count, which stay whole on the slab but are arranged anew, and its energy is taken against the layer alone, as its own search arranged it, which needn't be the lowest way. What is added can squeeze the spectators into the rest of a small cell, which can cost more than on a wide face at this coverage. Only a metal atom that is added, bare or in a complex, may bond to spectators, and not if one of its ligands is their like. Any other bond to one counts as another species, and so as another step. Whether such a layer would form, or last at a process's temperature, isn't tested here. Each reactant and product is at its lowest found, in a cell of its own with the whole layer.", "the_layer_alone_in_rev-vdW-DF2": {"copies_by_their_bonds": {"Al to 2 Al and 2 Co": 6}, "contacts_of_bonding_length_between_copies": {"Al–Cl": 6, "Al–Al": 4}}, "search": "The learned potential PET-MAD began 18 scans and 40 guesses with the bonds half made, tried tops in 112 further arrangements of the spectators, and refined the lowest. DFT tried 1 of its lowest paths, and a lower one may exist. Moves between sites, of the spectators too, are taken to be faster than the step.", "known_errors": ["Against 15 barriers of small molecules on Ru, Rh, Ir and NiAl, derived from measurements (three are those of functionals that match molecular beams, one of them RPBE), the mean absolute error was 0.41 eV (46% of the mean size) in rev-vdW-DF2, 0.50 (55%) in r²SCAN+rVV10, 0.35 (39%) in optB88-vdW and 0.16 (18%) in RPBE. On average rev-vdW-DF2 put the 7 from the gas 0.56 eV (77%) too low, the 5 splittings on the surface 0.29 eV (31%) too low and the 3 recombinations 0.28 eV (22%) too high. In rev-vdW-DF2, 29 differences between them of over 0.2 eV (0.87 on average) were 58% off, and 86% had the right sign. So rev-vdW-DF2 missed our pass mark (0.2 eV and 25%, with differences under 50% off and 85% right in sign). RPBE met it. Trends between faces are barely tested. No measured case had a halogen, a precursor or a large ligand, or was on Mo or a silicide.", "That check is of clean faces. Among spectators only two values were checked, water's binding among O on Ru and CO's barrier to burning among O on Rh (with 0.44 of a layer, against the measured 0.5), and the mean absolute error was 0.18 eV (20% of the mean size) in rev-vdW-DF2, 0.33 (37%) in r²SCAN+rVV10, 0.18 (21%) in optB88-vdW and 0.27 (30%) in RPBE. These are too few for a pass.", "A lower arrangement may exist. A fragment that is no step's reactant has seldom had such a start.", "Of 161 random states and tops on covered faces, a search twice as long from another seed found one lower by over 0.1 eV for 29 (18%), by 1.12 eV at most, and only a higher one for 25. It found one for 1 of the 2 that had none.", "In 14 random cases with no spin in the narrower cells, VASP's r²SCAN+rVV10 gave the saddles' heights over their two ends within 0.008 eV of this program's on average (1.0% of their mean size), and 0.04 eV at worst."], "outcome": "The top is a saddle that was converged on DFT's forces, with a negative curvature along its mode. DFT relaxations from its two sides gave the structures before and after it. Those could stop at 0.05 eV/Å, so either may be a shelf and no true minimum.", "top_above_the_reactants_eV": {"covered": {"rev-vdW-DF2": 1.39, "r²SCAN+rVV10": 1.31, "optB88-vdW": 1.43, "RPBE": 1.31, "range": "0.12 eV, 9% of their mean size (0.12 eV without RPBE)"}, "clean": {"rev-vdW-DF2": 0.52, "r²SCAN+rVV10": 0.54, "optB88-vdW": 0.57, "RPBE": 0.62}}, "top_above_the_free_molecule_eV": {"covered": {"rev-vdW-DF2": 0.89, "r²SCAN+rVV10": 0.61, "optB88-vdW": 1.06, "RPBE": 2.31, "range": "1.70 eV, 140% of their mean size (0.45 eV without RPBE)", "signs": "agree"}, "clean": {"rev-vdW-DF2": -0.87, "r²SCAN+rVV10": -1.13, "optB88-vdW": -0.68, "RPBE": 0.18}}, "top_above_the_products_eV": {"covered": {"rev-vdW-DF2": 0.94, "r²SCAN+rVV10": 0.75, "optB88-vdW": 1.1, "RPBE": 1.04, "range": "0.35 eV, 37% of their mean size (0.35 eV without RPBE)"}, "clean": {"rev-vdW-DF2": 0.74, "r²SCAN+rVV10": 0.75, "optB88-vdW": 0.76, "RPBE": 0.72}}, "reaction_energy_eV": {"covered": {"rev-vdW-DF2": 0.45, "r²SCAN+rVV10": 0.56, "optB88-vdW": 0.33, "RPBE": 0.27, "range": "0.29 eV, 72% of their mean size (0.23 eV without RPBE)", "signs": "agree"}, "clean": {"rev-vdW-DF2": -0.22, "r²SCAN+rVV10": -0.21, "optB88-vdW": -0.2, "RPBE": -0.1}}, "rise_of_the_top_from_the_clean_face_eV": {"rev-vdW-DF2": 1.76, "r²SCAN+rVV10": 1.74, "optB88-vdW": 1.74, "RPBE": 2.13, "range": "0.39 eV, 21% of their mean size (0.02 eV without RPBE)", "signs": "agree"}, "rates": {"about": "By transition-state theory, at kT/h over the highest in free energy of the top and the two sides, with no tunnelling, diffusion or count of equivalent paths. Where two fragments meet, a constant is per site, and is to be multiplied by both coverages. The adsorbate's atoms vibrate harmonically on a rigid slab, with imaginary modes and those under 50 cm⁻¹ raised to that, which understates the entropy of what is loosely bound. They leave out the layer's own vibrations and the entropy of its arrangements.", "°C": [200, 300, 400], "forward": {"rev-vdW-DF2_zero_point_change_to_the_top_eV": -0.09, "rev-vdW-DF2_prefactor_over_the_top_at_300_°C_per_s": "5.5e+12", "log10_rate_constant_per_s": {"rev-vdW-DF2": [-1.1, 1.4, 3.1], "r²SCAN+rVV10": [-0.3, 2.0, 3.7], "optB88-vdW": [-1.5, 1.0, 2.8], "RPBE": [-0.3, 2.0, 3.7], "range": [1.2, 1.0, 0.9], "range_without_RPBE": [1.2, 1.0, 0.9]}}, "backward": {"rev-vdW-DF2_zero_point_change_to_the_top_eV": 0.04, "rev-vdW-DF2_prefactor_over_the_top_at_300_°C_per_s": "2.4e+11", "log10_rate_constant_per_s": {"rev-vdW-DF2": [1.0, 2.7, 4.0], "r²SCAN+rVV10": [3.0, 4.4, 5.4], "optB88-vdW": [-0.8, 1.3, 2.8], "RPBE": [-0.1, 1.9, 3.2], "range": [3.8, 3.1, 2.6], "range_without_RPBE": [3.8, 3.1, 2.6]}}, "from_the_gas": {"about": "Of an ideal gas that is trapped at every collision, and then either leaves or takes this step, on 15 sites a nm². It assumes a free way to where the path begins, which may be a ready hole in the layer, so the real chance may be orders of magnitude lower.", "collisions_per_site_and_s_at_10_Pa": [12000.0, 11000.0, 10000.0], "log10_chance_per_collision_if_the_way_in_is_free": {"rev-vdW-DF2": [-14.4, -12.8, -11.6], "r²SCAN+rVV10": [-11.4, -10.3, -9.5], "optB88-vdW": [-16.1, -14.3, -12.9], "RPBE": [-29.4, -25.2, -22.2], "range": [18.0, 14.9, 12.7], "range_without_RPBE": [4.7, 4.0, 3.4]}}}, "in_rev-vdW-DF2": {"apart": {"CH3CHCH2*": "C to 1 Al and 2 Co; H to 1 Co; C to 1 Co", "CH2CHCH2*": "C to 1 Co", "H*": "H to 2 Co"}, "along_the_path": {"before": {"eV_against_the_top_on_the_structures_mesh": -1.31, "parting_C6–H7_Å": 1.1, "bonded": "C to 1 Al and 1 Co; C to 1 Co"}, "top": {"eV_against_the_top_on_the_structures_mesh": 0.0, "parting_C6–H7_Å": 1.49, "bonded": "C to 1 Al and 1 Co; C to 1 Co (×2); H to 1 Co"}, "after": {"eV_against_the_top_on_the_structures_mesh": -0.46, "parting_C6–H7_Å": 2.32, "bonded": "C to 1 Co (×2); C to 1 Al and 1 Co; H to 1 Al and 1 Co"}}, "at_the_top": {"bonds_to_the_slab_Å": {"C1–Co(s)": [2.08], "C1–Al(s)": [2.53], "C4–Co(s)": [2.02], "C6–Co(s)": [2.28], "H7–Co(s)": [1.52]}, "own_bonds_Å": {"C1–H2": 1.1, "C1–H3": 1.1, "C1–C4": 1.43, "C4–H5": 1.09, "C4–C6": 1.5, "C6–H8": 1.11, "C6–H9": 1.1}, "bader_charge_e": -0.69, "bader_charges_e": {"C1": -0.31, "H2": -0.02, "H3": 0.04, "C4": -0.16, "H5": 0.04, "C6": -0.2, "H7": -0.11, "H8": 0.05, "H9": -0.01}, "work_function_eV": {"the_layer_alone": 4.66, "with_it": 4.72}, "wavenumbers_cm-1": "837i 169 184 208 330 349 447 513 666 732 779 872 917 960 1005 1117 1136 1179 1317 1390 1423 1892 2860 2895 2936 3018 3029", "to_the_nearest_spectators_Å": ["H5–Cl(l) 2.51", "H9–Al(l) 2.59", "H9–Cl(l) 2.59"], "structure_Å": "C1 0.00 0.00 1.81; H2 -1.04 -0.06 2.16; H3 0.50 0.88 2.24; C4 0.73 -1.23 1.83; H5 1.72 -1.21 2.30; C6 -0.05 -2.48 2.07; H7 -1.35 -2.22 1.39; H8 -0.60 -2.44 3.04; H9 0.59 -3.37 2.13; Al(s) -0.25 1.64 -0.10; Co(s) 0.53 -0.65 -0.09; Co(s) -1.08 -2.97 0.10; Cl(l) 3.37 -2.59 3.60; Al(l) 3.01 -4.21 1.79; Cl(l) -0.55 -5.38 3.31"}}, "notes": ["In RPBE the reactant lies above the free molecule at this structure, so barriers and rates from that state mean little there."], "doubts": ["Some of these results are doubtful; see the notes after them."], "notes_on_the_results": {"doubts": ["In rev-vdW-DF2 3 of 5 starts of CH2CHCH2* didn't stay as they were. The lowest of those bonded to a spectator, or changed or pushed off one, 0.55 eV below the given state, which may be short-lived."]}, "run_times": ["a search for a fragment's layers with the learned potential PET-MAD (84 atoms): 1,362 s on 16 vCPUs (AMD EPYC).", "anneals by molecular dynamics, and relaxations with a learned potential, and not DFT (76 atoms): 79 s on one shared H100.", "relaxations with a learned potential, and not DFT (76 atoms): 1 s on one shared H100.", "rev-vdW-DF2 relaxation of a slab in our DFT code, 5 runs (76 atoms): 34 to 94 s each on 16 vCPUs (AMD EPYC, Intel Xeon).", "rev-vdW-DF2 single point on a slab in our DFT code, with a search for lower electronic states, 4 runs (76 to 85 atoms): 25 to 626 s each on 16 vCPUs (AMD EPYC, Intel Xeon).", "a search for a fragment's poses with the learned potential PET-MAD (73 atoms): 408 s on 16 vCPUs (AMD EPYC).", "a search for a step's saddles with the learned potential PET-MAD, 2 runs (73 to 85 atoms): 405 to 1,449 s each on 16 vCPUs (AMD EPYC).", "a search for a fragment's poses among spectators with the learned potential PET-MAD (85 atoms): 344 s on 16 vCPUs (AMD EPYC).", "rev-vdW-DF2 search for a saddle and its ends in our DFT code, with the learned potential PET-MAD choosing the steps (85 atoms): 318 s on 16 vCPUs (AMD EPYC).", "r²SCAN+rVV10 single point on a slab in our DFT code, with a search for lower electronic states, 2 runs (76 to 85 atoms): 134 to 243 s each on 16 vCPUs (AMD EPYC, Intel Xeon).", "optB88-vdW single point on a slab in our DFT code, with a search for lower electronic states, 2 runs (76 to 85 atoms): 35 to 48 s each on 16 vCPUs (AMD EPYC).", "RPBE single point on a slab in our DFT code, with a search for lower electronic states, 2 runs (76 to 85 atoms): 34 to 55 s each on 16 vCPUs (AMD EPYC, Intel Xeon).", "rev-vdW-DF2 force constants of an adsorbate by finite differences in our DFT code, 2 runs (85 atoms): 349 to 434 s each on 16 vCPUs (AMD EPYC, Intel Xeon)."]}